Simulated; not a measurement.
{"formula": "NaMgF3", "space_group": "Pnma", "property": "the elastic constants, and the bulk, shear and Young's moduli", "method": {"name": "small strains, starting from the crystal as relaxed in RPBE", "program": "our DFT code", "run_in": "RPBE", "as_run": ["Our DFT code strained the relaxed crystal, in RPBE."], "in_general": "The cell is strained slightly along each independent direction, its atoms are relaxed, and the elastic constants are read from the stresses, in the ground state's own method and magnetic order. The moduli are Hill's means for a dense polycrystal at 0 K. They say how a perfect crystal gives at first, and nothing of when it yields or breaks. Our DFT code, VASP or ABINIT gives the forces and stresses, and our own scripts fit the constants to them. Outside our DFT code they also relax the atoms, and they correct VASP's stress for its cutoff."}, "notes": ["Our DFT code strained the relaxed crystal, in RPBE."], "values": {"bulk_modulus_in_GPa": 60, "shear_modulus_in_GPa": 38, "Young's_modulus_in_GPa": 93}, "structure": {"cell": {"a": 5.673, "b": 7.927, "c": 5.538}, "sites": [["Na", "4c", 0.0435, 0.25, 0.4896], ["Mg", "4a", 0, 0, 0], ["F", "4c", 0.4721, 0.25, 0.5876], ["F", "8d", 0.2071, 0.5458, 0.705]], "relaxed_in": "RPBE", "starting_structure": "a measured one from the Crystallography Open Database"}, "notes_on_the_results": {"notes": ["Elastic constants in GPa (atoms relaxed under strains of about 1%, x along a and y in the plane of a and b): C₁₁ = 113, C₁₂ = 34.9, C₁₃ = 36.9, C₂₂ = 111, C₂₃ = 31.5, C₃₃ = 106, C₄₄ = 36.6, C₅₅ = 37.5, C₆₆ = 38.5.", "A polycrystal, by Hill's mean: bulk modulus 59.5 GPa, shear modulus 37.6 GPa, Young's modulus 93.2 GPa, Poisson's ratio 0.24."]}, "run_times": {"this_calculation": ["Our DFT code, RPBE relaxation in a fixed cell for the elastic constants, 6 runs (20 atoms, 72 k-points): from 11 s to 23 s (both of those: 4 steps) on 16 vCPUs, summing to 1.8 min.", "Our DFT code, RPBE relaxation in a fixed cell for the elastic constants (20 atoms, 72 k-points, 2 steps): 8 s on 4 vCPUs (AMD EPYC).", "Together these used 29 vCPU-minutes."]}}